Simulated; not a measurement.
{"formula": "K2UI5", "space_group": "Pnma", "property": "Bader charges", "method": {"name": "r²SCAN+U (U = 1 eV on uranium), with Bader's analysis of the density", "program": "our DFT code", "known_error": "In our tests on over 100 crystals, our DFT code's and VASP's mean charges of an element differed by 0.01 e in the median, and by about 0.3 e at most, in perchlorates, where our DFT code's match a calculation with all the electrons."}, "notes": ["Sites are numbered by element in the order of the structure's list, and are given only where an element's atoms differ by 0.05 e or more.", "A Bader charge is not an oxidation state: in a salt it's usually smaller, and in an alloy it also counts how the atoms share the space.", "Our own script averages the atoms' charges, and gives any maximum of the density on a bond between two like atoms of a non-metal or metalloid to those atoms.", "The values leave out spin–orbit coupling.", "The remaining notes are on the crystal's structure and ground state.", "The ground state's moments on uranium are the spins alone, without the orbital moments that spin–orbit coupling brings. The real moments on uranium, and their order, may be quite different, or they may vanish.", "In our tests on UO₂, CeO₂ and CeF₃, the gap in r²SCAN+U was about 1 to 3 eV too narrow (against the measured gaps in Chen and Kaltsoyannis, J. Phys. Chem. C 126, 11426, 2022; Lukens et al., Chemical Science, 2023; and Itoh et al., Journal of Luminescence, 2009).", "With spin–orbit coupling a gap in r²SCAN+U is usually too narrow, so it needn't be nearer the real one than the gap without.", "r²SCAN+U can choose the wrong magnetic order, or give one to a crystal that really has none."], "caution": "The crystal's structure or ground state is in some doubt; see the notes after the results.", "structure": {"cell": {"a": 14.488, "b": 9.905, "c": 9.2}, "sites": [["K", "8d", 0.1722, 0.0038, 0.0573], ["U", "4c", 0.0041, 0.25, 0.577], ["I", "4c", 0.0056, 0.25, 0.9345], ["I", "4c", 0.1828, 0.25, 0.3705], ["I", "4c", 0.2902, 0.25, 0.8359], ["I", "8d", 0.0788, 0.5451, 0.6699]], "relaxed_in": "r²SCAN+U (U = 1 eV on uranium)", "starting_structure": "a calculated one from the Materials Project"}, "values": {"mean_charges_e": {"K": 0.85, "U": 1.9, "I": -0.72}, "charges_of_unlike_sites_e": {"I1": -0.75, "I2": -0.75, "I3": -0.74, "I4": -0.68}, "mean_basin_volumes_Å3": {"K": 23.4, "U": 24.5, "I": 51.7}}, "ground_state": {"method": "r²SCAN+U", "program": "our DFT code", "energy_above_hull_meV_per_atom": 0, "magnetic_order": "ferromagnetic", "kind_of_order_is_decided_in_this_method": false}, "notes_on_the_results": {"notes": ["The remaining notes are on the crystal's structure and ground state.", "The magnetic order is undecided, since the lowest states are too close to rank with confidence.", "The ground state's band edges weren't searched for again with spin–orbit coupling, so its gap with that may be too wide."]}, "run_times": {"this_property": ["Our DFT code, r²SCAN+U single point with Bader charges (32 atoms, 32 k-points, spin-polarised): 2.9 min on 16 vCPUs (AMD EPYC)."]}}